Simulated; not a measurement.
{"formula": "MgMn2F6", "space_group": "P4_2/mnm", "property": "phonon spectrum", "method": {"name": "harmonic phonons by finite displacements in r²SCAN+U", "program": "The DFT code for the forces and phonopy 4.13 for the interpolation, with our own scripts for the force constants and sums", "known_error": "In our tests of r²SCAN on magnetic insulators, mostly with a U, the highest optical frequency at Γ, without any longitudinal shift, was typically 1% from the measured one and at worst 35% (17 crystals), and the entropy, which lacks the spins' part, up to 22% too low (4)."}, "notes": ["The force constants are from frozen waves at 6 distinct wavevectors, on a superlattice that is at least 9 Å across.", "The LO–TO splitting is from Born charges and ε∞ found by perturbation theory with PBEsol+U, on the crystal as relaxed in PBEsol+U, with a U of 3.9 eV on Mn, so the longitudinal modes and the highest frequency are less sure than the rest.", "The optical frequencies at Γ are without the shift of the longitudinal modes.", "On a superlattice under 10 Å across the displacements may be off by 5% or more, since it has few of the long waves on which they rest.", "The sums over the modes are given whether or not the crystal survives to each temperature, and leave out anharmonicity, thermal expansion and the spins' part.", "An instability between the calculated wavevectors could be missed, as could a weak one to a uniform strain.", "The Debye temperature is that of a Debye spectrum with the same mean frequency, and can lie far from the usual one, which rests on the sound waves.", "The dispersion's lines are in the reciprocal axes of the conventional cell, and run from Γ up to the wave that doubles the primitive cell. A point with * is interpolated, which is least sure for the lowest branches, and can make a real mode imaginary. At ζ = 0 the longitudinal modes have their shift for that direction. On a superlattice under 10 Å across, a low mode with * can be off by half or more, as one was in our test of HfVGe.", "The remaining notes are on the crystal's structure and ground state.", "In our tests on five chlorides and bromides, the gap in r²SCAN with a U was up to 1.5 eV too narrow. We have tested no fluoride, whose gap may be several eV too narrow.", "r²SCAN+U can choose the wrong magnetic order, or give one to a crystal that really has none."], "structure": {"cell": {"a": 4.803, "c": 9.665}, "sites": [["Mg", "2a", 0, 0, 0], ["Mn", "4e", 0, 0, 0.3338], ["F", "4f", 0.2934, 0.2934, 0], ["F", "8j", 0.3091, 0.3091, 0.3423]], "relaxed_in": "r²SCAN+U (U = 1.7 eV on Mn)", "starting_structure": "a guess, made by putting other elements into another crystal's structure, and relaxing or resizing it with learned potentials"}, "values": {"has_imaginary_modes": false, "highest_frequency_cm-1": 538, "optical_frequencies_at_gamma_cm-1": [60, 89, 89, 109, 109, 111, 135, 139, 149, 149, 158, 158, 184, 184, 194, 203, 203, 206, 228, 242, 245, 248, 257, 257, 280, 280, 282, 303, 303, 316, 316, 320, 320, 336, 343, 354, 356, 360, 361, 361, 387, 397, 404, 404, 413, 413, 456, 459, 474, 492, 527], "highest_longitudinal_frequency_at_gamma_cm-1": 538, "frequencies_at_zone_boundary_cm-1": {"Z": [50, 50, 53, 53, 80, 80, 116, 116, 118, 118, 153, 153, 170, 170, 170, 170, 182, 182, 187, 187, 187, 187, 241, 241, 271, 271, 274, 274, 300, 300, 300, 300, 314, 314, 323, 323, 352, 352, 358, 358, 361, 361, 374, 374, 403, 403, 412, 412, 451, 451, 483, 483, 535, 535], "A": [61, 61, 80, 80, 96, 96, 140, 140, 143, 143, 147, 147, 150, 150, 150, 150, 168, 168, 175, 175, 196, 196, 201, 201, 278, 278, 280, 280, 292, 292, 316, 316, 322, 322, 330, 330, 338, 338, 350, 350, 365, 365, 398, 398, 411, 411, 414, 414, 446, 446, 467, 467, 482, 482], "M": [64, 64, 70, 70, 100, 100, 113, 113, 140, 140, 140, 140, 147, 147, 153, 153, 171, 171, 175, 175, 220, 220, 235, 235, 258, 258, 260, 260, 314, 314, 316, 316, 320, 320, 322, 322, 325, 325, 357, 357, 361, 361, 399, 399, 413, 413, 416, 416, 445, 445, 468, 468, 482, 482], "X": [93, 93, 106, 106, 108, 108, 125, 125, 134, 134, 143, 143, 158, 158, 167, 167, 174, 174, 190, 190, 213, 213, 242, 242, 252, 252, 258, 258, 268, 268, 298, 298, 301, 301, 312, 312, 321, 321, 350, 350, 362, 362, 389, 389, 415, 415, 455, 455, 458, 458, 463, 463, 521, 521], "R": [102, 102, 105, 105, 111, 111, 118, 118, 136, 136, 157, 157, 164, 164, 167, 167, 171, 171, 190, 190, 196, 196, 235, 235, 245, 245, 267, 267, 269, 269, 292, 292, 296, 296, 318, 318, 319, 319, 357, 357, 388, 388, 389, 389, 404, 404, 427, 427, 457, 457, 487, 487, 515, 515]}, "dispersion_cm-1": {"(ζ, 0, 0)": {"ζ = 0": [0, 0, 0, 60, 89, 89, 109, 109, 111, 135, 139, 149, 149, 158, 169, 184, 194, 203, 203, 206, 219, 228, 242, 245, 248, 257, 257, 280, 282, 282, 303, 303, 316, 320, 321, 327, 336, 343, 354, 356, 360, 361, 361, 387, 397, 404, 408, 413, 456, 459, 474, 492, 527, 538], "ζ = 1/4*": [51, 74, 82, 93, 95, 103, 104, 120, 121, 123, 142, 147, 156, 164, 164, 167, 190, 190, 194, 205, 218, 226, 234, 235, 250, 254, 261, 273, 283, 288, 296, 303, 306, 308, 314, 319, 321, 329, 346, 347, 353, 371, 371, 402, 408, 413, 420, 427, 459, 462, 471, 502, 503, 534], "ζ = 1/2": [93, 93, 106, 106, 108, 108, 125, 125, 134, 134, 143, 143, 158, 158, 167, 167, 174, 174, 190, 190, 213, 213, 242, 242, 252, 252, 258, 258, 268, 268, 298, 298, 301, 301, 312, 312, 321, 321, 350, 350, 362, 362, 389, 389, 415, 415, 455, 455, 458, 458, 463, 463, 521, 521]}, "(ζ, ζ, 0)": {"ζ = 0": [0, 0, 0, 60, 89, 89, 109, 109, 111, 135, 139, 149, 149, 158, 169, 184, 194, 203, 203, 206, 219, 228, 242, 245, 248, 257, 257, 280, 282, 282, 303, 303, 316, 320, 321, 327, 336, 343, 354, 356, 360, 361, 361, 387, 397, 404, 408, 413, 456, 459, 474, 492, 527, 538], "ζ = 1/4*": [47, 68, 76, 100, 104, 108, 119, 122, 132, 141, 144, 147, 148, 155, 163, 164, 177, 183, 186, 197, 212, 218, 227, 247, 250, 253, 258, 259, 281, 287, 306, 306, 309, 310, 314, 320, 336, 336, 343, 354, 358, 362, 381, 408, 409, 414, 416, 441, 443, 457, 470, 492, 497, 520], "ζ = 1/2": [64, 64, 70, 70, 100, 100, 113, 113, 140, 140, 140, 140, 147, 147, 153, 153, 171, 171, 175, 175, 220, 220, 235, 235, 258, 258, 260, 260, 314, 314, 316, 316, 320, 320, 322, 322, 325, 325, 357, 357, 361, 361, 399, 399, 413, 413, 416, 416, 445, 445, 468, 468, 482, 482]}, "(0, 0, ζ)": {"ζ = 0": [0, 0, 0, 60, 89, 89, 109, 109, 111, 135, 139, 149, 149, 158, 158, 184, 184, 194, 203, 203, 206, 228, 242, 245, 248, 257, 257, 280, 280, 303, 303, 316, 316, 317, 321, 321, 343, 354, 356, 360, 361, 361, 361, 387, 404, 404, 413, 413, 456, 459, 467, 492, 527, 535], "ζ = 1/4*": [26, 26, 60, 65, 75, 75, 99, 115, 115, 147, 151, 152, 152, 161, 161, 176, 184, 184, 186, 196, 196, 223, 233, 246, 262, 262, 271, 280, 280, 300, 300, 316, 316, 317, 322, 322, 346, 354, 356, 360, 361, 361, 363, 384, 404, 404, 413, 413, 453, 454, 474, 490, 530, 535], "ζ = 1/2": [50, 50, 53, 53, 80, 80, 116, 116, 118, 118, 153, 153, 170, 170, 170, 170, 182, 182, 187, 187, 187, 187, 241, 241, 271, 271, 274, 274, 300, 300, 300, 300, 314, 314, 323, 323, 352, 352, 358, 358, 361, 361, 374, 374, 403, 403, 412, 412, 451, 451, 483, 483, 535, 535]}}, "density_of_states": {"bin_width_cm-1": 40, "percent_of_modes": [0, 3, 10, 12, 12, 7, 9, 12, 10, 6, 8, 6, 4, 1]}, "mean_frequency_cm-1": 268, "mean_frequency_by_element_cm-1": {"Mg": 339, "Mn": 203, "F": 278}, "debye_temperature_of_the_mean_frequency_K": 515, "widest_gap_cm-1": 0, "zero_point_energy_meV_per_atom": 49.9, "vibrational_free_energy_meV_per_atom": {"50 K": 50, "100 K": 48, "200 K": 37, "298 K": 16, "600 K": -85, "1000 K": -278}, "vibrational_entropy_J_per_K_mol_atoms": {"50 K": 1.4, "100 K": 5.9, "200 K": 15.8, "298 K": 23.7, "600 K": 39.7, "1000 K": 52.1}, "isochoric_heat_capacity_J_per_K_mol_atoms": {"50 K": 3.5, "100 K": 10.0, "200 K": 18.1, "298 K": 21.3, "600 K": 23.9, "1000 K": 24.6}, "isochoric_specific_heat_at_298_K_J_per_g_K": 0.773, "mean_on_site_force_constant_N_per_m": {"Mg": 185, "Mn": 168, "F": 104}, "rms_displacement_along_one_axis_at_298_K_Å": {"Mg": 0.085, "Mn": 0.089, "F": 0.111}, "rms_displacement_along_one_axis_at_0_K_Å": {"Mg": 0.051, "Mn": 0.045, "F": 0.064}, "rms_displacement_by_axis_at_298_K_Å": {"Mg": {"c": 0.078, "perpendicular to c": 0.088}, "Mn": {"c": 0.079, "perpendicular to c": 0.094}, "F": {"c": 0.097, "perpendicular to c": 0.118}}}, "ground_state": {"method": "r²SCAN+U", "program": "dft", "energy_above_hull_meV_per_atom": 6, "magnetic_order": "antiferromagnetic"}, "notes_on_the_results": {"notes": ["The zone's boundary is listed only where a wave doubles the cell. The softest mode there has 48% of its kinetic energy on Mn and 42% on F, and moves the atoms mostly perpendicular to c.", "The spectrum has no gap wider than 6 cm⁻¹.", "The forces are those of its calculated antiferromagnetic order at 0 K."]}, "run_times": {"this_property": ["r²SCAN+U single point (18 atoms, 64 k-points, spin-polarised): 22 s on 4 vCPUs (AMD EPYC).", "r²SCAN+U single point, 41 runs (spin-polarised): from 10 s (18 atoms, 64 k-points) to 41 s (36 atoms, 32 k-points) on 16 vCPUs (AMD EPYC), summing to 19 min.", "PBEsol+U single point, 2 runs (18 atoms, spin-polarised): 13 s (75 k-points) and 22 s (192 k-points) on 4 vCPUs (AMD EPYC).", "PBEsol+U relaxation (18 atoms, 75 k-points, spin-polarised, 4 steps): 11 s on 16 vCPUs (AMD EPYC).", "PBEsol+U single point with band energies, 3 runs (18 atoms, 192 k-points, spin-polarised): from 10 s (bands at 20 k-points) to 19 s (bands at 66 k-points) on 16 vCPUs (AMD EPYC), summing to 40 s.", "PBEsol+U DFPT permittivity and Born charges with their ground state (18 atoms, 75 k-points, further k-points of its own for the field's response, spin-polarised): 33 s on 16 vCPUs (AMD EPYC).", "phonopy, phonon spectrum and thermal properties from given force constants (18 atoms): 3 s on 4 vCPUs (AMD EPYC).", "phonopy, phonon density of states from given force constants (18 atoms): 3 s on 4 vCPUs (AMD EPYC).", "phonopy, phonon dispersion from given force constants (18 atoms): 2 s on 4 vCPUs (AMD EPYC).", "Together these used 5.5 vCPU-hours."]}}